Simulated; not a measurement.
{"material": "PbZrO₃/SrHf₀.₇₅Ti₀.₂₅O₃ on PrScO₃(001)", "family": "junctions of perovskite oxides", "design": {"substrate": "PrScO3", "face": "001", "first": "PbZrO3", "second": "SrHf0.75Ti0.25O3"}, "junction": "PbZrO₃/SrHf₀.₇₅Ti₀.₂₅O₃ on PrScO₃(001)", "structure": "perovskite", "substrate": "PrScO₃", "face": "(001)", "method": {"program": "dft", "version": "0.2.0 for most permittivities and relaxations of superlattices", "settings": "PAW at 520 eV. Each layer is relaxed in r²SCAN as a strained bulk crystal. Its band edges are those of a dielectric-dependent hybrid, which is PBE0 with its share of exact exchange set once to the inverse of the layer's electronic permittivity in r²SCAN. r²SCAN adds the shifts from a finer k-mesh and from spin–orbit coupling. The potentials at the atoms of an r²SCAN superlattice line up the two layers, whose middles are held while the interfaces relax, and the barriers are the mean of its two interfaces'."}, "check_against_measurements": {"summary": "The barrier for holes was compared with five measured junctions (Schafranek et al., 2011; Treske et al., 2015; Baniecki et al., 2017; Kim et al., 2019; Hoffmann et al., 2026), which are too few for a verdict. Two of the five are photoemission values that their authors think 0.3 and 0.4 eV too small, and two more junctions were left out since laboratories disagree. Its mean error was 0.58 eV in a value, more than the measured values' mean size of 0.34 eV, and 0.43 eV in a change between two junctions, which beats predicting no change (0.73 eV) only through one of the five. Two barriers calculated as 1.1 eV were measured as 0.16 and 0.30 eV, and one calculated as −0.54 eV as 0.15 eV. HSE06, which hadn't been chosen beforehand, did better on the same five, with 0.37 eV in a value and 0.16 eV in a change. The barrier for electrons did worse than predicting no change, with a mean error of 1.2 eV on six junctions, whose values were derived from valence offsets and gaps, or from tunnelling fits that their authors call underestimates (Kim et al., 2017 and 2019; Cho et al., 2021). Alloys and the gaps are unchecked.", "properties": {"barrier for holes": {"bar": "missed, with too few cases, an error in a change of 0.43 eV, against a bar of 0.35 and 0.73 for predicting no change, and an error in a value of 0.58 eV, against a bar of 0.17", "least_change_taken_as_resolved": "0.75 eV"}}, "failed": {"barrier for electrons": "an error in a change of 0.83 eV, against a bar of 0.13 and 0.27 for predicting no change"}}, "warnings": "An alloy is one small ordered cell, the interfaces are undoped, and the atoms don't vibrate. Whether a layer could be grown, or would relax its strain, separate or take another structure, is untested. Each bulk layer keeps a centre of inversion, so a ferroelectric is calculated unpolarised. The superlattice's free planes can polarise. In five junctions with a titanate, barring their moves in the plane changed the r²SCAN line-up by up to 0.05 eV. Relaxed in the DFT code's r²SCAN, eleven alloys' lattice constants lay from 0.1% below to 0.8% above the interpolated ones, so an alloy's strains can be out by that much. Two B cations in equal amounts are in rock-salt order, whose gap may be far from a random alloy's. The layers share an AO plane at one interface and a BO₂ plane at the other, and the barriers are the mean of the two. Those planes leave no charge even where the cations' valences differ, so any electron gas is left out.", "definitions": "The barrier for electrons is the second layer's conduction edge less the first's, and that for holes is the first's valence edge less the second's. Of the four methods, the last is the result, and the only one that the check against measurements speaks of. The substrate only sets the lattice in the plane. Strain is positive under tension, against a lattice that in an alloy is interpolated linearly between calculated ones.", "barriers_from_the_first_layer_into_the_second_eV": {"r²SCAN": {"electrons": -0.462, "holes": 0.624}, "HSE06": {"electrons": -0.155, "holes": 0.902}, "dielectric-dependent hybrid": {"electrons": 0.002, "holes": 1.153}, "that hybrid with spin–orbit coupling": {"electrons": 0.358, "holes": 1.148}}, "calculated_alignment": "straddling (type I)", "layers": [{"material": "PbZrO₃", "is_an_ordered_model_of_an_alloy": false, "strains_along_the_cell_vectors_in_the_plane_percent": [-2.36, -2.36], "principal_strains_in_the_plane_percent": [-2.36, -2.36], "strain_along_the_growth_percent": 2.26, "mean_bonds_A": {"Zr–O": 2.095}, "mean_B_O_B_angles_degrees": {"in the plane": 153.8, "across the plane": 161.7}, "electronic_permittivity_r2scan": 5.95, "share_of_exact_exchange": 0.168, "orbitals_of_the_edges_r2scan": {"valence": {"O 2p": 0.754, "Pb 6s": 0.237}, "conduction": {"O 2s": 0.146, "O 2p": 0.086, "Zr 4s": 0.011, "Zr 5s": 0.011, "Zr 4d": 0.055, "Pb 6p": 0.689}}, "gap_eV": {"r²SCAN": 3.033, "HSE06": 3.592, "dielectric-dependent hybrid": 3.719, "that hybrid with spin–orbit coupling": 3.365}, "structure_before_relaxing_A": {"symbols": ["O", "O", "O", "O", "O", "O", "O", "O", "O", "O", "O", "O", "Zr", "Zr", "Zr", "Zr", "Pb", "Pb", "Pb", "Pb"], "cell": [[5.708, 0.0, 0.0], [0.0, 5.708, 0.0], [0.0, 0.0, 8.386347]], "positions": [[1.2843, 1.5697, -0.209671], [4.1383, 1.2843, 0.209671], [1.5697, 4.4237, -0.209671], [4.4237, 4.1383, 0.209671], [0.285383, 0.0, 2.096587], [2.568617, 2.854, 2.096587], [1.2843, 1.5697, 4.402845], [4.1383, 1.2843, 3.983502], [1.5697, 4.4237, 4.402845], [4.4237, 4.1383, 3.983502], [-0.285383, 0.0, 6.289761], [3.139383, 2.854, 6.289761], [0.0, 0.0, 0.0], [2.854, 2.854, 0.0], [0.0, 0.0, 4.193174], [2.854, 2.854, 4.193174], [2.854, 0.0, 2.096587], [0.0, 2.854, 2.096587], [2.854, 0.0, 6.289761], [0.0, 2.854, 6.289761]]}, "structure_after_relaxing_A": {"symbols": ["O", "O", "O", "O", "O", "O", "O", "O", "O", "O", "O", "O", "Zr", "Zr", "Zr", "Zr", "Pb", "Pb", "Pb", "Pb"], "cell": [[5.708, 0.0, 0.0], [0.0, 5.708, 0.0], [0.0, 0.0, 8.453505]], "positions": [[1.137531, 1.714805, 8.220663], [3.991531, 1.139195, 0.232841], [1.716469, 4.568805, 8.220663], [4.570469, 3.993195, 0.232841], [0.337123, 0.049406, 2.113376], [2.516877, 2.903406, 2.113376], [1.137531, 1.714805, 4.459594], [3.991531, 1.139195, 3.993911], [1.716469, 4.568805, 4.459594], [4.570469, 3.993195, 3.993911], [5.370877, -0.049406, 6.340128], [3.191123, 2.804594, 6.340128], [0.0, -0.0, -0.0], [2.854, 2.854, -0.0], [0.0, -0.0, 4.226752], [2.854, 2.854, 4.226752], [2.835691, -0.102334, 2.113376], [0.018309, 2.751666, 2.113376], [2.872309, 0.102334, 6.340128], [-0.018309, 2.956334, 6.340128]]}}, {"material": "SrHf₀.₇₅Ti₀.₂₅O₃", "is_an_ordered_model_of_an_alloy": true, "strains_along_the_cell_vectors_in_the_plane_percent": [-0.14, -0.14], "principal_strains_in_the_plane_percent": [-0.14, -0.14], "strain_along_the_growth_percent": 0.28, "mean_bonds_A": {"Hf–O": 2.073, "Ti–O": 1.983}, "mean_B_O_B_angles_degrees": {"in the plane": 160.7, "across the plane": 161.8}, "electronic_permittivity_r2scan": 4.41, "share_of_exact_exchange": 0.227, "orbitals_of_the_edges_r2scan": {"valence": {"O 2p": 0.997}, "conduction": {"O 2p": 0.025, "Hf 5d": 0.213, "Ti 3d": 0.759}}, "gap_eV": {"r²SCAN": 3.194, "HSE06": 4.339, "dielectric-dependent hybrid": 4.874, "that hybrid with spin–orbit coupling": 4.871}, "structure_before_relaxing_A": {"symbols": ["O", "O", "O", "O", "O", "O", "O", "O", "O", "O", "O", "O", "Hf", "Hf", "Hf", "Ti", "Sr", "Sr", "Sr", "Sr"], "cell": [[5.708, 0.0, 0.0], [0.0, 5.708, 0.0], [0.0, 0.0, 8.089795]], "positions": [[1.2843, 1.5697, -0.202261], [4.1383, 1.2843, 0.202261], [1.5697, 4.4237, -0.202261], [4.4237, 4.1383, 0.202261], [0.285377, 0.0, 2.022449], [2.568623, 2.854, 2.022449], [1.2843, 1.5697, 4.247159], [4.1383, 1.2843, 3.842637], [1.5697, 4.4237, 4.247159], [4.4237, 4.1383, 3.842637], [-0.285377, 0.0, 6.067346], [3.139377, 2.854, 6.067346], [0.0, 0.0, 0.0], [2.854, 2.854, 0.0], [0.0, 0.0, 4.044898], [2.854, 2.854, 4.044898], [2.854, 0.0, 2.022449], [0.0, 2.854, 2.022449], [2.854, 0.0, 6.067346], [0.0, 2.854, 6.067346]]}, "structure_after_relaxing_A": {"symbols": ["O", "O", "O", "O", "O", "O", "O", "O", "O", "O", "O", "O", "Hf", "Hf", "Hf", "Ti", "Sr", "Sr", "Sr", "Sr"], "cell": [[5.708, 0.0, 0.0], [0.0, 5.708, 0.0], [0.00425, -0.011804, 8.105717]], "positions": [[1.172197, 1.677533, 7.860704], [4.01872, 1.167416, 0.230568], [1.69353, 4.528779, 7.875148], [4.540053, 4.018663, 0.245012], [0.334911, 0.061742, 2.034317], [2.548805, 2.892885, 2.090499], [1.391564, 1.534176, 4.283349], [4.169738, 1.381092, 3.833363], [1.542512, 4.315104, 4.272353], [4.320686, 4.16202, 3.822368], [5.377339, -0.073546, 6.0714], [3.163445, 2.80331, 6.015218], [-0.0, -0.0, 0.0], [2.854, 2.854, 0.0], [0.002125, -0.005902, 4.052858], [2.856125, 2.848098, 4.052858], [2.865673, -0.10885, 2.085252], [-0.008667, 2.757517, 2.087215], [2.846577, 0.097046, 6.020465], [0.012917, 2.938679, 6.018501]]}}], "superlattice": {"thicknesses_A": {"PbZrO₃": 23.2, "SrHf₀.₇₅Ti₀.₂₅O₃": 26.3}, "atoms_held": [1, 3, 6, 8, 11, 14, 17, 20, 23, 26, 29, 31, 34, 36, 39, 42, 45, 48, 51, 53, 56, 59, 63, 66, 70, 73, 76, 79, 82, 85, 89, 92, 95, 98, 102, 105, 108, 111, 115, 118], "structure_before_relaxing_A": {"symbols": ["O", "O", "O", "O", "O", "O", "O", "O", "O", "O", "O", "O", "O", "O", "O", "O", "O", "O", "O", "O", "O", "O", "O", "O", "O", "O", "O", "O", "O", "O", "O", "O", "O", "Zr", "Zr", "Zr", "Zr", "Zr", "Zr", "Zr", "Zr", "Zr", "Zr", "Zr", "Pb", "Pb", "Pb", "Pb", "Pb", "Pb", "Pb", "Pb", "Pb", "Pb", "Pb", "O", "O", "O", "O", "O", "O", "O", "O", "O", "O", "O", "O", "O", "O", "O", "O", "O", "O", "O", "O", "O", "O", "O", "O", "O", "O", "O", "O", "O", "O", "O", "O", "O", "O", "O", "O", "O", "O", "O", "Hf", "Hf", "Hf", "Hf", "Hf", "Hf", "Hf", "Hf", "Hf", "Hf", "Ti", "Ti", "Ti", "Sr", "Sr", "Sr", "Sr", "Sr", "Sr", "Sr", "Sr", "Sr", "Sr", "Sr", "Sr", "Sr"], "cell": [[5.708, 0.0, 0.0], [0.0, 5.708, 0.0], [0.013813, -0.038363, 49.590719]], "positions": [[1.151344, 1.676442, 49.357877], [1.137531, 1.714805, 8.220663], [1.137531, 1.714805, 16.674168], [3.991531, 1.139195, 8.686346], [3.991531, 1.139195, 17.139851], [1.730281, 4.530442, 49.357877], [1.716469, 4.568805, 8.220663], [1.716469, 4.568805, 16.674168], [4.570469, 3.993195, 8.686346], [4.570469, 3.993195, 17.139851], [0.337123, 0.049406, 2.113376], [0.337123, 0.049406, 10.566881], [0.337123, 0.049406, 19.020386], [2.516877, 2.903406, 2.113376], [2.516877, 2.903406, 10.566881], [2.516877, 2.903406, 19.020386], [1.137531, 1.714805, 4.459594], [1.137531, 1.714805, 12.913099], [1.137531, 1.714805, 21.366604], [3.991531, 1.139195, 3.993911], [3.991531, 1.139195, 12.447416], [3.991531, 1.139195, 20.900921], [1.716469, 4.568805, 4.459594], [1.716469, 4.568805, 12.913099], [1.716469, 4.568805, 21.366604], [4.570469, 3.993195, 3.993911], [4.570469, 3.993195, 12.447416], [4.570469, 3.993195, 20.900921], [5.370877, 5.658594, 6.340128], [5.370877, 5.658594, 14.793633], [3.191123, 2.804594, 6.340128], [3.191123, 2.804594, 14.793633], [3.191123, 2.804594, 23.247138], [0.0, 0.0, 0.0], [5.708, 0.0, 8.453505], [5.708, 0.0, 16.90701], [2.854, 2.854, 8.453505], [2.854, 2.854, 16.90701], [5.708, 0.0, 4.226752], [5.708, 0.0, 12.680257], [5.708, 0.0, 21.133762], [2.854, 2.854, 4.226752], [2.854, 2.854, 12.680257], [2.854, 2.854, 21.133762], [2.835691, 5.605666, 2.113376], [2.835691, 5.605666, 10.566881], [2.835691, 5.605666, 19.020386], [0.018309, 2.751666, 2.113376], [0.018309, 2.751666, 10.566881], [0.018309, 2.751666, 19.020386], [2.872309, 0.102334, 6.340128], [2.872309, 0.102334, 14.793633], [5.689691, 2.956334, 6.340128], [5.689691, 2.956334, 14.793633], [5.689691, 2.956334, 23.247138], [1.16901, 1.686386, 25.028555], [1.17326, 1.674582, 33.134272], [1.17751, 1.662778, 41.239989], [4.019782, 1.164465, 25.504136], [4.024032, 1.152661, 33.609853], [4.028282, 1.140857, 41.71557], [4.01872, 1.167416, 0.230568], [1.690342, 4.537632, 25.042999], [1.694593, 4.525828, 33.148716], [1.698842, 4.514024, 41.254433], [4.541115, 4.015712, 25.51858], [4.545366, 4.003908, 33.624297], [4.549616, 3.992104, 41.730014], [4.540053, 4.018663, 0.245012], [0.335974, 0.058791, 27.307885], [0.340224, 0.046987, 35.413602], [0.344474, 0.035183, 43.519319], [2.549868, 2.889934, 27.364067], [2.554118, 2.87813, 35.469784], [2.558368, 2.866326, 43.575501], [1.392626, 1.531225, 29.556917], [1.396876, 1.519421, 37.662634], [1.401126, 1.507617, 45.768351], [4.1708, 1.378141, 29.106931], [4.17505, 1.366337, 37.212648], [4.1793, 1.354533, 45.318365], [1.543574, 4.312153, 29.545921], [1.547825, 4.300349, 37.651638], [1.552074, 4.288545, 45.757355], [4.321748, 4.159069, 29.095936], [4.325998, 4.147265, 37.201653], [4.330248, 4.135461, 45.30737], [5.374152, 5.643307, 23.239251], [5.378402, 5.631503, 31.344968], [5.382652, 5.619699, 39.450685], [5.386902, 5.607895, 47.556402], [3.164507, 2.800359, 31.288786], [3.168757, 2.788555, 39.394503], [3.173008, 2.776751, 47.50022], [5.709063, -0.002951, 25.273568], [5.713313, -0.014755, 33.379285], [5.717563, -0.026559, 41.485002], [2.855062, 2.851049, 25.273568], [2.859312, 2.839245, 33.379285], [2.863562, 2.827441, 41.485002], [2.854, 2.854, 0.0], [5.711188, -0.008853, 29.326426], [5.715438, -0.020657, 37.432143], [5.719688, -0.032461, 45.53786], [2.857187, 2.845147, 29.326426], [2.861437, 2.833343, 37.432143], [2.865688, 2.821539, 45.53786], [2.866736, 5.596199, 27.35882], [2.870985, 5.584395, 35.464537], [2.875235, 5.572591, 43.570254], [5.700396, 2.754566, 27.360783], [5.704646, 2.742762, 35.4665], [5.708896, 2.730958, 43.572217], [2.843389, 0.105899, 23.188316], [2.847639, 0.094095, 31.294033], [2.851889, 0.082291, 39.39975], [2.856139, 0.070487, 47.505467], [0.01398, 2.935728, 31.292069], [0.01823, 2.923924, 39.397786], [0.02248, 2.91212, 47.503503]]}, "structure_after_relaxing_A": {"symbols": ["O", "O", "O", "O", "O", "O", "O", "O", "O", "O", "O", "O", "O", "O", "O", "O", "O", "O", "O", "O", "O", "O", "O", "O", "O", "O", "O", "O", "O", "O", "O", "O", "O", "Zr", "Zr", "Zr", "Zr", "Zr", "Zr", "Zr", "Zr", "Zr", "Zr", "Zr", "Pb", "Pb", "Pb", "Pb", "Pb", "Pb", "Pb", "Pb", "Pb", "Pb", "Pb", "O", "O", "O", "O", "O", "O", "O", "O", "O", "O", "O", "O", "O", "O", "O", "O", "O", "O", "O", "O", "O", "O", "O", "O", "O", "O", "O", "O", "O", "O", "O", "O", "O", "O", "O", "O", "O", "O", "O", "Hf", "Hf", "Hf", "Hf", "Hf", "Hf", "Hf", "Hf", "Hf", "Hf", "Ti", "Ti", "Ti", "Sr", "Sr", "Sr", "Sr", "Sr", "Sr", "Sr", "Sr", "Sr", "Sr", "Sr", "Sr", "Sr"], "cell": [[5.708, 0.0, 0.0], [0.0, 5.708, 0.0], [0.013813, -0.038363, 49.590719]], "positions": [[1.210863, 1.616582, 49.305325], [1.137531, 1.714805, 8.220663], [1.139494, 1.7122, 16.662173], [3.991531, 1.139195, 8.686346], [3.990807, 1.134866, 17.132238], [1.688284, 4.468243, 49.311222], [1.716469, 4.568805, 8.220663], [1.713156, 4.562222, 16.674011], [4.570469, 3.993195, 8.686346], [4.57851, 3.985132, 17.139916], [0.321528, -0.044491, 2.131149], [0.337123, 0.049406, 10.566881], [0.333206, 0.071944, 19.01013], [2.546303, 2.874804, 2.097662], [2.516877, 2.903406, 10.566881], [2.51988, 2.833003, 19.013831], [1.146018, 1.703892, 4.455339], [1.137531, 1.714805, 12.913099], [1.185783, 1.668212, 21.423026], [3.981021, 1.123167, 3.993323], [3.991531, 1.139195, 12.447416], [3.981186, 1.121105, 20.926185], [1.712038, 4.557483, 4.467316], [1.716469, 4.568805, 12.913099], [1.721265, 4.565344, 21.371673], [4.583601, 3.976439, 3.998519], [4.570469, 3.993195, 12.447416], [4.585653, 3.976674, 20.876791], [5.367552, 5.647123, 6.34213], [5.370877, 5.658594, 14.793633], [3.195558, 2.796947, 6.336225], [3.191123, 2.804594, 14.793633], [3.198312, 2.792105, 23.223075], [0.005489, 0.010403, 0.028803], [5.708, 0.0, 8.453505], [5.711493, 0.000785, 16.902259], [2.854, 2.854, 8.453505], [2.854235, 2.859974, 16.906084], [5.709861, 0.011695, 4.234428], [5.708, -0.0, 12.680257], [5.706058, -0.007069, 21.124988], [2.850472, 2.861282, 4.214171], [2.854, 2.854, 12.680257], [2.857599, 2.874338, 21.127438], [2.848139, 5.672652, 2.102242], [2.835691, 5.605666, 10.566881], [2.845477, 5.676674, 19.033958], [0.000828, 2.86586, 2.104571], [0.018309, 2.751666, 10.566881], [0.016632, 2.755701, 18.993327], [2.869467, 0.113709, 6.339472], [2.872309, 0.102334, 14.793633], [5.684745, 2.971334, 6.338898], [5.689691, 2.956334, 14.793633], [5.699908, 2.927653, 23.22092], [1.195638, 1.672696, 25.046138], [1.17326, 1.674582, 33.134272], [1.1768, 1.663471, 41.240326], [4.044236, 1.19301, 25.53172], [4.024032, 1.152661, 33.609853], [4.027319, 1.141158, 41.715154], [3.977179, 1.125636, 0.195243], [1.705078, 4.558024, 25.084986], [1.694593, 4.525828, 33.148716], [1.698662, 4.514921, 41.254489], [4.513908, 4.058646, 25.599197], [4.545366, 4.003908, 33.624297], [4.549564, 3.992133, 41.729583], [4.577897, 3.961057, 0.196481], [0.339479, 0.081142, 27.309953], [0.340224, 0.046987, 35.413602], [0.341917, 0.0356, 43.521149], [2.538487, 2.874585, 27.383242], [2.554118, 2.87813, 35.469784], [2.558216, 2.868018, 43.574277], [1.395669, 1.528734, 29.574726], [1.396876, 1.519421, 37.662634], [1.400104, 1.511586, 45.765617], [4.174325, 1.383294, 29.119939], [4.17505, 1.366337, 37.212648], [4.177071, 1.355814, 45.314118], [1.541038, 4.310267, 29.550512], [1.547825, 4.300349, 37.651638], [1.552041, 4.291119, 45.75592], [4.318539, 4.162388, 29.098519], [4.325998, 4.147265, 37.201653], [4.329869, 4.137383, 45.306169], [5.366818, 5.662928, 23.205551], [5.377659, 5.628513, 31.346881], [5.382652, 5.619699, 39.450685], [5.382826, 5.608829, 47.562634], [3.166578, 2.805994, 31.294408], [3.168757, 2.788555, 39.394503], [3.179364, 2.773991, 47.497342], [5.702226, -0.006863, 25.266847], [5.713313, -0.014755, 33.379285], [5.716995, -0.026, 41.48646], [2.859577, 2.868215, 25.314869], [2.859312, 2.839245, 33.379285], [2.863434, 2.828121, 41.482912], [2.85207, 2.860781, -0.017724], [5.712974, -0.008718, 29.326892], [5.715438, -0.020657, 37.432143], [5.717589, -0.029061, 45.542858], [2.857115, 2.846051, 29.341098], [2.861437, 2.833343, 37.432143], [2.865486, 2.823642, 45.531397], [2.868281, 5.609677, 27.369105], [2.870985, 5.584395, 35.464537], [2.873599, 5.573763, 43.569447], [5.698484, 2.746664, 27.381635], [5.704646, 2.742762, 35.4665], [5.707916, 2.732139, 43.572447], [2.82449, 0.163346, 23.229923], [2.84892, 0.092679, 31.298057], [2.851889, 0.082291, 39.39975], [2.853843, 0.079038, 47.497695], [0.013962, 2.936745, 31.297], [0.01823, 2.923924, 39.397786], [0.027534, 2.92501, 47.499692]]}}, "run_times": ["r²SCAN relaxation of a strained layer in the DFT code, 4 runs (20 atoms): 26 to 49 s each on 16 vCPUs (AMD EPYC).", "r²SCAN bands and permittivity of a strained layer in the DFT code, 2 runs (20 atoms): 63 to 134 s each on 16 vCPUs (AMD EPYC).", "r²SCAN, HSE06, dielectric-dependent hybrid and spin–orbit levels of a strained layer in the DFT code, 2 runs (20 atoms): 164 to 204 s each on 16 vCPUs (AMD EPYC).", "r²SCAN relaxation of the superlattice (120 atoms): 251 s on 16 vCPUs (AMD EPYC)."]}